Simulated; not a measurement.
{"formula": "KCr5Se8", "space_group": "C2/m", "property": "Bader charges", "method": {"name": "r²SCAN, with Bader's analysis of the density", "program": "our DFT code", "known_error": "In our tests on over 100 crystals, our DFT code's and VASP's mean charges of an element differed by 0.01 e in the median, and by about 0.3 e at most, in perchlorates, where our DFT code's match a calculation with all the electrons."}, "notes": ["Sites are numbered by element in the order of the structure's list, and are given only where an element's atoms differ by 0.05 e or more.", "A Bader charge is not an oxidation state: in a salt it's usually smaller, and in an alloy it also counts how the atoms share the space.", "Our own script averages the atoms' charges, and gives any maximum of the density on a bond between two like atoms of a non-metal or metalloid to those atoms.", "The remaining notes are on the crystal's structure and ground state.", "r²SCAN can choose the wrong magnetic order, or give one to a crystal that really has none."], "caution": "The crystal's structure or ground state is in some doubt; see the notes after the results.", "structure": {"cell": {"a": 18.958, "b": 3.677, "c": 9.103, "beta": 105.41}, "sites": [["K", "2a", 0, 0, 0], ["Cr", "2d", 0, 0.5, 0.5], ["Cr", "4i", 0.1579, 0, 0.4745], ["Cr", "4i", 0.2045, 0, 0.8343], ["Se", "4i", 0.0761, 0, 0.6509], ["Se", "4i", 0.2619, 0, 0.3442], ["Se", "4i", 0.3298, 0, 0.0115], ["Se", "4i", 0.4162, 0, 0.677]], "relaxed_in": "r²SCAN", "starting_structure": "a calculated one from the Materials Project"}, "values": {"mean_charges_e": {"K": 0.85, "Cr": 1.26, "Se": -0.89}, "charges_of_unlike_sites_e": {"Se1": -0.88, "Se2": -0.95, "Se3": -0.83, "Se4": -0.89}, "mean_basin_volumes_Å3": {"K": 23.2, "Cr": 10.7, "Se": 28.7}}, "ground_state": {"method": "r²SCAN", "program": "our DFT code", "energy_above_hull_meV_per_atom": 0, "magnetic_order": "ferromagnetic"}, "notes_on_the_results": {"notes": ["The remaining notes are on the crystal's structure and ground state.", "The gap depends on the magnetic order: on the k-points of the final runs in r²SCAN, an order with opposed spins at +3.5 meV per Cr has a gap about 0.3 eV wider than the given order's.", "Without a U, the gap in r²SCAN of a compound with moments on an open d shell can be several times too narrow."]}, "run_times": {"this_property": ["Our DFT code, r²SCAN single point with Bader charges (14 atoms, 150 k-points, spin-polarised): 41 s on 16 vCPUs (AMD EPYC)."]}}